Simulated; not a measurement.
{"formula": "C8H8O2", "space_group": "P2_1/c", "property": "electric field gradients and quadrupole couplings", "method": {"name": "r²SCAN+rVV10", "program": "dft", "known_error": "In our tests on 74 crystals, 83 quadrupole couplings of various elements lay typically 10% from the measured ones, and within 25% four times in five, though small ones can be far off."}, "notes": ["The gradients are for atoms at rest. Vzz is the tensor's principal value of largest size. A coupling is the size of eQVzz/h, for the isotope's tabulated quadrupole moment Q (Stone, IAEA, INDC(NDS)-0833, 2021). A site's number counts its element's sites in the structure's order.", "Our tests had no ²H. Where water or a CH₃, NH₃ or NH₄ group turns, a measured coupling is an average, and can be far smaller.", "The remaining notes are on the crystal's structure and ground state.", "In a crystal of molecules, the gap in r²SCAN+rVV10 was typically 35 to 45% narrower than by G₀W₀ in our tests."], "values": {"sites": {"C1": {"Vzz_1e21_V_per_m2": 2.18, "asymmetry": 0.33}, "C2": {"Vzz_1e21_V_per_m2": 3.71, "asymmetry": 0.08}, "C3": {"Vzz_1e21_V_per_m2": -3.79, "asymmetry": 0.33}, "C4": {"Vzz_1e21_V_per_m2": 1.61, "asymmetry": 0.48}, "C5": {"Vzz_1e21_V_per_m2": 1.82, "asymmetry": 0.34}, "C6": {"Vzz_1e21_V_per_m2": 5.15, "asymmetry": 0.28}, "C7": {"Vzz_1e21_V_per_m2": 3.38, "asymmetry": 0.09}, "C8": {"Vzz_1e21_V_per_m2": 0.72, "asymmetry": 0.51}, "H1": {"Vzz_1e21_V_per_m2": 2.87, "asymmetry": 0.06, "isotope": "2H", "quadrupole_coupling_size_MHz": 0.198, "highest_NQR_line_MHz": 0.152}, "H2": {"Vzz_1e21_V_per_m2": 2.9, "asymmetry": 0.02, "isotope": "2H", "quadrupole_coupling_size_MHz": 0.2, "highest_NQR_line_MHz": 0.151}, "H3": {"Vzz_1e21_V_per_m2": 3.15, "asymmetry": 0.14, "isotope": "2H", "quadrupole_coupling_size_MHz": 0.218, "highest_NQR_line_MHz": 0.171}, "H4": {"Vzz_1e21_V_per_m2": 2.89, "asymmetry": 0.09, "isotope": "2H", "quadrupole_coupling_size_MHz": 0.2, "highest_NQR_line_MHz": 0.154}, "H5": {"Vzz_1e21_V_per_m2": 2.75, "asymmetry": 0.01, "isotope": "2H", "quadrupole_coupling_size_MHz": 0.19, "highest_NQR_line_MHz": 0.143}, "H6": {"Vzz_1e21_V_per_m2": 2.9, "asymmetry": 0.06, "isotope": "2H", "quadrupole_coupling_size_MHz": 0.2, "highest_NQR_line_MHz": 0.153}, "H7": {"Vzz_1e21_V_per_m2": 2.85, "asymmetry": 0.03, "isotope": "2H", "quadrupole_coupling_size_MHz": 0.197, "highest_NQR_line_MHz": 0.15}, "H8": {"Vzz_1e21_V_per_m2": 2.75, "asymmetry": 0.03, "isotope": "2H", "quadrupole_coupling_size_MHz": 0.19, "highest_NQR_line_MHz": 0.144}, "O1": {"Vzz_1e21_V_per_m2": 14.3, "asymmetry": 0.51, "Vzz_axis": "along b", "isotope": "17O", "quadrupole_coupling_size_MHz": 8.83, "highest_NQR_line_MHz": 2.53}, "O2": {"Vzz_1e21_V_per_m2": -17.0, "asymmetry": 0.02, "Vzz_axis": "at 88° to its shortest bond (to C)", "isotope": "17O", "quadrupole_coupling_size_MHz": 10.5, "highest_NQR_line_MHz": 3.16}}}, "structure": {"cell": {"a": 7.35, "b": 8.375, "c": 10.634, "beta": 93.59}, "sites": [["C", "4e", 0.1128, 0.1724, 0.3382], ["C", "4e", 0.1567, 0.0202, 0.3786], ["C", "4e", 0.1624, 0.1965, 0.9147], ["C", "4e", 0.2496, 0.5066, 0.996], ["C", "4e", 0.2574, 0.2208, 0.0315], ["C", "4e", 0.2855, 0.6715, 0.0369], ["C", "4e", 0.2988, 0.1256, 0.5715], ["C", "4e", 0.3763, 0.7026, 0.1647], ["H", "4e", 0.0399, 0.1925, 0.2479], ["H", "4e", 0.1162, 0.581, 0.8201], ["H", "4e", 0.1652, 0.5343, 0.4275], ["H", "4e", 0.2953, 0.1187, 0.0902], ["H", "4e", 0.2977, 0.6513, 0.2387], ["H", "4e", 0.3692, 0.1085, 0.6631], ["H", "4e", 0.3891, 0.6691, 0.6791], ["H", "4e", 0.5117, 0.6478, 0.1725], ["O", "4e", 0.1147, 0.0512, 0.872], ["O", "4e", 0.24, 0.7164, 0.4665]], "relaxed_in": "r²SCAN+rVV10", "starting_structure": "a measured one from the Crystallography Open Database"}, "ground_state": {"method": "r²SCAN+rVV10", "program": "dft", "energy_above_hull_meV_per_atom": 169, "magnetic_order": "none"}, "notes_on_the_results": {"notes": ["By Löwdin's projections, O1's p orbital along the axis of Vzz holds 1.34 electrons, and the two across it 1.76 each on average; O2's p orbital along the axis of Vzz holds 1.87 electrons, and the two across it 1.46 each on average. These counts move charge from anions to cations, so they compare only between sites with like neighbours, and to about 0.03 electron. In our tests such counts followed large changes of a gradient, but not always those of about 10%.", "The remaining notes are on the crystal's structure and ground state.", "Its volume ends 5% smaller than in the measured structure from which it began. The calculation leaves out thermal and zero-point expansion."]}, "run_times": {"this_property": ["r²SCAN+rVV10 single point with electric field gradients (72 atoms, 60 k-points): 39 s on 16 vCPUs (Intel Xeon).", "r²SCAN+rVV10 single point (72 atoms, 60 k-points): 54 s on 16 vCPUs (Intel Xeon).", "Together these used 25 vCPU-minutes."]}}